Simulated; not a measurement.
{"stack_from_the_bottom_up": "Rh(111) | 7 atomic planes of Ti-terminated TiN(111) | Rh(111)", "subject": "The electrical resistance and the adhesion of a thin crystalline layer between two conductors, as at the floor of a via in a chip's wiring.", "series": ["Conductors on both sides of 7 atomic planes of Ti-terminated TiN(111) (what changes is the conductor, and with it the match of the lattices)", "Liners between two crystals of Rh(111) (what changes is the liner, which is one sheet, a film of about 1 nm, or a few such films)"], "method": {"structure": "Plane-wave PAW r²SCAN in our DFT code, at 0 K, with a smooth cutoff centred on 510 eV and no spin–orbit coupling. The slab has 139 atoms and 56 Å², with vacuum beyond it and a dipole correction. Its crystals share one plane lattice, at which each bulk was relaxed along the normal. Each lead's outer planes keep that bulk's spacing, and the upper ones move as one block. The rest was relaxed with 16 k-points in the plane and 0.2 eV of Gaussian smearing, without spin.", "search": "The learned potentials PET-MAD-XS and PET-MAD proposed forms, in 360 relaxations and short anneals. Those varied each crystal's translation and twin, and the number of each lead's atoms at its face (by whole formula units), which come from or go to its bulk. 2 of 2 independent searches ended within 0.01 J/m² of PET-MAD's lowest. r²SCAN relaxed 3 forms, and the lowest that kept both leads' crystals whole is given. The faces, their terminations and orientation, and the repeat were chosen, and not searched. The interfaces were kept sharp, so mixing and reaction weren't tried.", "resistance": "Landauer transmission at zero bias between two semi-infinite perfect crystals, from plane-wave PAW DFT in our DFT code, in r²SCAN, PBEsol and LAK (the meta-GGA of Lebeda, Aschebrock and Kümmel), all on one structure. The junction's potential comes from a slab of 229 atoms, with about 15 Å or more of each crystal, k-points that span 38 Å or more, a Gaussian smearing of 0.1 eV and no search for lower electronic states. Each crystal's potential comes from a bulk run of its own. The plane waves fade out smoothly around 510 eV in r²SCAN, 480 eV in PBEsol and 570 eV in LAK. The conductance per area, G, is averaged over the electrons' energies at 300 K, with the atoms at rest, and is summed over 100 inequivalent k-points in r²SCAN, on a fixed mesh of 14×14. With G₁ and G₂ the perfect crystals' ballistic conductances, the specific resistance is 1/G − (1/G₁ + 1/G₂)/2, a formula that takes the arriving electrons' directions to be randomised. 1 fΩ m² is 10⁻¹⁵ Ω m².", "adhesion": "The work of adhesion parts two materials. A bare lead is left with a perfect, pure face, for which any atoms come from or go to its bulk, and a film stays on its other side. The stack has the same layers from both ends, so only its upper side was parted. Each half keeps the stack's plane lattice, and was shaken and relaxed by r²SCAN, with no search for reconstructions. The energies are single points with 28 k-points and 0.15 eV of smearing, extrapolated to none, each with a search for lower electronic states, which tries other magnetic orders in r²SCAN only. PBEsol and RPBE use r²SCAN's structures, scaled evenly to their own mean volume of the two leads."}, "checks_and_errors": {"resistance": "This method missed its lab check. On sharp joins of 27 pairs of elemental metals, the main method differed from the resistances measured in cold, mostly sputtered multilayers by a factor of 1.8 on average, with 16 too high, and several off by over threefold. A magnet counted by a quarter of the sum of its two spins' resistances. Without the 4 pairs that mix most in those samples the mean factor was 1.6. Where two pairs' measurements differ by over 75%, it ordered them rightly 83% of the time. Through a layer of h-BN it was many orders of magnitude under the one measurement, whose transferred sheet may not have been in clean contact. We found no usable measurement for a conducting liner, a residue or a compound's join. As a second code, SIESTA with TBtrans repeated 88 of our smaller junctions in PBEsol, on the same structures and by the same formula. Of those, 53 had a liner or residue, and 81 were drawn at random. It gave no result on 2 more. It hadn't finished 2 more. Our DFT code's whole resistance differed from SIESTA's by a median 1.9%, and by at most 17%.", "adhesion": "Works of adhesion missed our lab check, on 12 similar pairs, nearly all with Cu. Clean cells at 0 K differed from the measurements, most of which were made hot, by 99% of their size on average (10 too high).", "our_tests_of_these_stacks": "In 12 stacks, longer leads with refined k-points moved the resistance by under 4%, but by 9% through graphene. In eight, denser k-points moved the work by under 1%. Relaxing 4 Å more of each lead moved the work by up to 3%, and the resistance by up to 4% in six joins and by 5, 9 and 21% through three crystalline films. In 11 such stacks drawn at random, a search of twice the effort from another seed found a form over 0.01 J/m² lower once, by 0.08 J/m². The match matters more: Mo(001) | TiN(001) | Mo(001) had about three times the resistance and twice the adhesion with Mo[100] along TiN[110], atom for atom, as with their cube axes aligned, at 8:9 cells.", "limits": "The film has no vacancies or grain boundaries, and its atoms are at rest, so it lacks a real film's own resistivity, and its resistance needn't rise with its thickness. A real liner is often amorphous, off its formula or oxidised. A small repeat has no widely spaced misfit dislocations, and fixes the crystals' orientation and strain."}, "layers_in_r²SCAN": {"lower Rh": {"crystal": "fcc", "surface_cells": 9, "principal_strains_in_the_plane_percent": [-0.6, -0.6], "strain_along_the_normal_percent": 0.3}, "TiN": {"crystal": "rock salt", "surface_cells": 7, "principal_strains_in_the_plane_percent": [1.2, 1.2], "height_from_its_lowest_atom_to_its_highest_A": 7.21, "mean_and_largest_distance_of_an_atom_from_its_crystal's_site_A": [0.03, 0.08], "least_angle_between_its_closest_rows_of_metal_atoms_and_those_of_the_crystal_below_deg": 19}, "upper Rh": {"crystal": "fcc", "surface_cells": 9, "principal_strains_in_the_plane_percent": [-0.6, -0.6], "strain_along_the_normal_percent": 0.3, "least_angle_between_its_closest_rows_of_metal_atoms_and_those_of_the_crystal_below_deg": 19, "orientation": "the lower lead's, turned by 180° about the normal"}, "atoms_added_to_the_lower_and_the_upper_lead's_perfect_face": [0, 0]}, "resistance": {"by_method": {"r²SCAN": {"specific_resistance_fOhm_m2": 1.59, "conductance_per_fOhm_m2": 0.4878, "perfect_crystal's_ballistic_conductance_per_fOhm_m2": 2.19, "percent_of_channels_reflected": 77.8, "change_in_the_resistance_on_every_other_k_point_percent": 0.5}, "PBEsol": {"specific_resistance_fOhm_m2": 1.56, "conductance_per_fOhm_m2": 0.4966, "perfect_crystal's_ballistic_conductance_per_fOhm_m2": 2.18, "percent_of_channels_reflected": 77.2, "change_in_the_resistance_on_every_other_k_point_percent": 0.6}, "LAK": {"specific_resistance_fOhm_m2": 1.63, "conductance_per_fOhm_m2": 0.4813, "perfect_crystal's_ballistic_conductance_per_fOhm_m2": 2.24, "percent_of_channels_reflected": 78.5, "change_in_the_resistance_on_every_other_k_point_percent": 0.0}}, "range_across_methods_as_percent_of_their_mean": 4.8, "what_it_adds_to_a_via_of_10_by_10_nm_in_r²SCAN_ohm": 15.9}, "adhesion": {"TiN | upper Rh": {"work_of_adhesion_J_m2": {"r²SCAN": 5.5, "PBEsol": 5.61, "RPBE": 4.67}, "work_functions_of_the_parted_faces_in_r²SCAN_eV": {"lower half": 4.52, "upper half": 5.16}}}, "with_copper_for_comparison": {"Cu(111) | 7 atomic planes of Ti-terminated TiN(111) | Cu(111)": {"specific_resistance_fOhm_m2": {"r²SCAN": 3.88, "PBEsol": 3.66, "LAK": 4.08}, "work_of_adhesion_J_m2": {"r²SCAN": 3.7, "PBEsol": 3.89, "RPBE": 3.01}}}, "bonds_and_charges_in_r²SCAN": {"lower Rh | TiN": {"spacing_of_the_two_first_layers_A": 2.14, "their_ranges_of_heights_A": [0.11, 0.04], "pairs_of_the_two_materials": {"Rh-N": {"shortest_A": 3.36}, "Rh-Ti": {"shortest_A": 2.32, "within_3.44_A": {"per_nm2": 48.5, "mean_A": 2.84}}}, "atoms_at_the_interface": {"lower Rh": {"Rh": {"atoms": 9, "mean_bader_charge_e": -0.47, "mean_hirshfeld_moment_muB": -0.01}}, "TiN": {"Ti": {"atoms": 7, "mean_bader_charge_e": 1.57, "mean_hirshfeld_moment_muB": 0.01}}}}, "TiN | upper Rh": {"spacing_of_the_two_first_layers_A": 2.14, "their_ranges_of_heights_A": [0.01, 0.11], "pairs_of_the_two_materials": {"N-Rh": {"shortest_A": 3.36}, "Ti-Rh": {"shortest_A": 2.32, "within_3.44_A": {"per_nm2": 48.5, "mean_A": 2.84}}}, "atoms_at_the_interface": {"TiN": {"Ti": {"atoms": 7, "mean_bader_charge_e": 1.57, "mean_hirshfeld_moment_muB": 0.0}}, "upper Rh": {"Rh": {"atoms": 9, "mean_bader_charge_e": -0.48, "mean_hirshfeld_moment_muB": -0.01}}}}, "the leads' deeper relaxed planes": {"lower Rh": {"Rh": {"atoms": 18, "mean_bader_charge_e": 0.0, "mean_hirshfeld_moment_muB": -0.06}}, "upper Rh": {"Rh": {"atoms": 18, "mean_bader_charge_e": 0.0, "mean_hirshfeld_moment_muB": -0.06}}}, "net_bader_charge_e_per_nm2": {"lower Rh": -7.8, "TiN": 15.6, "upper Rh": -7.8}}, "notes": ["r²SCAN found moments of up to 0.3 μB in the stack, 0.7 μB in the lower half and 0.4 μB in the upper half, counting the slab's far faces.", "PBEsol found moments of up to 0.6 μB in the lower half, counting the slab's far faces.", "RPBE found moments of up to 0.6 μB in the lower half, counting the slab's far faces."], "structure": {"about": "The relaxed slab. Its first 18 atoms and its next 18 are perfect crystal, which the lower and the upper lead continue.", "cell_A": [[8.0143, 0.0, 0.0], [-4.0072, 6.9406, 0.0], [0.0, 0.0, 43.0]], "atoms_A": [["Rh", 2.671, 3.085, 8.702], ["Rh", 1.336, 5.398, 8.702], ["Rh", 4.007, 0.771, 8.702], ["Rh", 5.343, 3.085, 8.702], ["Rh", 4.007, 5.398, 8.702], ["Rh", 6.679, 0.771, 8.702], ["Rh", 0.0, 3.085, 8.702], ["Rh", -1.336, 5.398, 8.702], ["Rh", 1.336, 0.771, 8.702], ["Rh", 1.336, 3.856, 6.5], ["Rh", 0.0, 6.169, 6.5], ["Rh", 2.671, 1.542, 6.5], ["Rh", 4.007, 3.856, 6.5], ["Rh", 2.671, 6.169, 6.5], ["Rh", 5.343, 1.542, 6.5], ["Rh", -1.336, 3.856, 6.5], ["Rh", -2.671, 6.169, 6.5], ["Rh", 0.0, 1.542, 6.5], ["Rh", 3.608, 5.831, 33.462], ["Rh", 4.943, 3.518, 33.462], ["Rh", 6.279, 1.204, 33.462], ["Rh", 0.936, 5.831, 33.462], ["Rh", 2.272, 3.518, 33.462], ["Rh", 3.608, 1.204, 33.462], ["Rh", -1.735, 5.831, 33.462], ["Rh", -0.4, 3.518, 33.462], ["Rh", 0.936, 1.204, 33.462], ["Rh", 2.272, 6.602, 35.663], ["Rh", 3.608, 4.289, 35.663], ["Rh", 4.943, 1.975, 35.663], ["Rh", -0.4, 6.602, 35.663], ["Rh", 0.936, 4.289, 35.663], ["Rh", 2.272, 1.975, 35.663], ["Rh", -3.071, 6.602, 35.663], ["Rh", -1.735, 4.289, 35.663], ["Rh", -0.4, 1.975, 35.663], ["Rh", 6.607, 0.772, 15.349], ["Rh", 5.377, 3.149, 15.348], ["Rh", 3.962, 5.477, 15.288], ["Rh", 1.369, 0.794, 15.397], ["Rh", 0.036, 3.028, 15.351], ["Rh", -1.37, 5.421, 15.395], ["Rh", 4.007, 0.733, 15.392], ["Rh", 2.762, 3.088, 15.296], ["Rh", 1.293, 5.325, 15.288], ["Rh", 5.337, 1.569, 13.075], ["Rh", 4.034, 3.885, 13.066], ["Rh", 2.634, 6.18, 13.066], ["Rh", -0.018, 1.527, 13.076], ["Rh", -1.311, 3.851, 13.075], ["Rh", -2.675, 6.182, 13.092], ["Rh", 2.683, 1.542, 13.093], ["Rh", 1.346, 3.819, 13.068], ["Rh", -0.007, 6.161, 13.091], ["Rh", 4.004, 2.316, 10.875], ["Rh", 2.672, 4.626, 10.872], ["Rh", 5.335, 0.002, 10.873], ["Rh", -1.335, 2.312, 10.873], ["Rh", -2.665, 4.63, 10.873], ["Rh", -0.002, -0.006, 10.875], ["Rh", 1.336, 2.304, 10.874], ["Rh", 0.005, 4.626, 10.875], ["Rh", 2.671, -0.002, 10.883], ["Ti", 2.019, 2.981, 17.492], ["Ti", -0.8, 3.988, 17.48], ["Ti", 4.41, 4.902, 17.491], ["Ti", 1.543, 6.013, 17.494], ["Ti", 2.659, 0.005, 17.513], ["Ti", -0.173, 1.009, 17.478], ["Ti", 4.943, 1.956, 17.476], ["N", 2.658, 4.632, 18.618], ["N", -0.184, 5.629, 18.641], ["N", -3.069, 6.594, 18.639], ["N", 6.11, 0.683, 18.673], ["N", 3.213, 1.669, 18.639], ["N", 0.346, 2.654, 18.676], ["N", 5.528, 3.619, 18.674], ["Ti", 3.797, 3.3, 19.835], ["Ti", 0.938, 4.311, 19.844], ["Ti", -1.912, 5.29, 19.86], ["Ti", 3.242, 6.279, 19.838], ["Ti", 4.381, 0.343, 19.859], ["Ti", 1.502, 1.326, 19.862], ["Ti", 6.662, 2.319, 19.836], ["N", 4.373, 4.959, 21.077], ["N", 1.516, 5.954, 21.084], ["N", 2.661, 0.002, 21.08], ["N", -0.204, 0.996, 21.084], ["N", 4.945, 1.989, 21.087], ["N", 2.084, 2.978, 21.084], ["N", -0.774, 3.973, 21.091], ["Ti", 5.511, 3.64, 22.308], ["Ti", 2.66, 4.622, 22.322], ["Ti", -0.198, 5.631, 22.331], ["Ti", -3.063, 6.614, 22.33], ["Ti", 6.103, 0.666, 22.307], ["Ti", 3.228, 1.649, 22.311], ["Ti", 0.359, 2.654, 22.329], ["N", -1.932, 5.311, 23.492], ["N", 3.254, 6.282, 23.492], ["N", 4.395, 0.326, 23.528], ["N", 1.499, 1.307, 23.493], ["N", -1.349, 2.338, 23.528], ["N", 3.785, 3.3, 23.526], ["N", 0.942, 4.301, 23.554], ["Ti", -0.815, 4.025, 24.677], ["Ti", 4.397, 4.938, 24.68], ["Ti", 1.577, 5.959, 24.676], ["Ti", 2.669, 0.035, 24.684], ["Ti", -0.238, 0.989, 24.683], ["Ti", 4.948, 1.987, 24.674], ["Ti", 2.06, 2.918, 24.676], ["Rh", -0.338, 3.448, 26.876], ["Rh", 0.998, 1.186, 26.813], ["Rh", -1.784, 5.793, 26.813], ["Rh", 4.995, 3.518, 26.775], ["Rh", 6.249, 1.164, 26.773], ["Rh", 3.595, 5.896, 26.811], ["Rh", 2.304, 3.608, 26.882], ["Rh", 3.585, 1.254, 26.778], ["Rh", 0.841, 5.817, 26.874], ["Rh", -1.713, 4.266, 29.082], ["Rh", -0.408, 1.943, 29.09], ["Rh", -3.071, 6.604, 29.068], ["Rh", 3.641, 4.301, 29.09], ["Rh", 4.944, 1.978, 29.087], ["Rh", 2.239, 6.597, 29.082], ["Rh", 0.935, 4.29, 29.112], ["Rh", 2.282, 2.009, 29.082], ["Rh", -0.424, 6.628, 29.09], ["Rh", 4.949, 5.062, 31.287], ["Rh", 6.282, 2.742, 31.289], ["Rh", 7.613, 0.425, 31.287], ["Rh", 2.275, 5.058, 31.292], ["Rh", 3.609, 2.749, 31.29], ["Rh", 4.939, 0.432, 31.288], ["Rh", -0.401, 5.063, 31.291], ["Rh", 0.935, 2.743, 31.291], ["Rh", 2.265, 0.435, 31.287]]}, "run_times": ["r²SCAN relaxation of a bulk crystal, in our DFT code, 2 runs (1 to 2 atoms): 5 to 6 s each on 8 vCPUs (AMD EPYC).", "r²SCAN relaxation of the bulk crystals on their common plane lattice, in our DFT code (1 atoms): 18 s on 16 vCPUs (AMD EPYC).", "search for the stack's forms with the learned potentials PET-MAD-XS and PET-MAD, 2 runs (139 atoms): 482 to 606 s each on 16 vCPUs (AMD EPYC).", "r²SCAN relaxation of the stack, in our DFT code, 3 runs (139 atoms): 592 to 1,943 s each on 16 vCPUs (AMD EPYC).", "r²SCAN single point, in our DFT code, 4 runs (45 to 139 atoms): 53 to 233 s each on one H200.", "r²SCAN relaxation of one of the parted halves, in our DFT code, 3 runs (45 to 94 atoms): 11 to 41 s each on one H200.", "PBEsol relaxation of a bulk crystal, in our DFT code (1 atoms): 5 s on 8 vCPUs (AMD EPYC).", "PBEsol single point, in our DFT code (94 atoms): 76 s on one H100.", "RPBE relaxation of a bulk crystal, in our DFT code (1 atoms): 5 s on 8 vCPUs (AMD EPYC).", "RPBE single point, in our DFT code, 3 runs (45 to 139 atoms): 17 to 60 s each on one H200.", "PBEsol single point, in our DFT code, 2 runs (45 to 139 atoms): 16 to 34 s each on one H200.", "r²SCAN transmission in our DFT code (229 atoms): 101 s on one H200.", "PBEsol transmission in our DFT code (229 atoms): 92 s on one H200.", "LAK transmission in our DFT code (229 atoms): 138 s on one H200."]}